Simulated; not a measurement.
{"conductor": "NbAs (TaAs type)", "space_group": "I4_1md (109)", "shape": "a free-standing (001) film whose faces are the two unlike sides of one cut, with the upper ending in Nb", "atoms_in_the_bare_cut's_repeat": "Nb10As10", "cover_on_the_upper_face": "N", "nominal_thickness_nm_at_r²SCAN's_lattice": 2.95, "series": ["The (001) films of NbAs (TaAs type) whose faces are the two unlike sides of one cut, with the upper ending in Nb, with N on the upper face", "Covers on the 2.95 nm (001) film of NbAs (TaAs type) whose faces are the two unlike sides of one cut, with the upper ending in Nb"], "about": "The ballistic conductance counts the channels that are open along the current, with the atoms at rest. It's the most that this perfect periodic structure could pass, with ideal contacts, and isn't a resistivity: a real line conducts far less once it's longer than a mean free path, and roughness can scatter its surface's states most.", "method": "Plane-wave PAW DFT in VASP, in r²SCAN, PBEsol, RPBE and PBEsol+SOC, at 450 eV, with the datasets N, As and Nb_pv, about 13 Å of vacuum and no dipole correction. The structure is r²SCAN's, and in PBEsol and RPBE it's scaled evenly to that method's own bulk volume, without being relaxed again. PBEsol+SOC adds spin–orbit coupling to PBEsol's converged potential, without further self-consistency. The self-consistent run, which gives the work function, has a Gaussian smearing of 0.06 eV, and k-points that span 60 Å or more. In its fixed potential we took the bands and their slopes at 289 k-points in r²SCAN. Our own script then continued each level linearly across its cell of that mesh, found the chemical potential at 300 K, and averaged the number of open channels over the electrons' energies. The bulk's values are calculated likewise, along the same direction, with our tests' finer mesh and shorter step, which may still leave them a few per cent too high. The nominal thickness is that of a layer that holds the conductor's atoms at the bulk's mean volume for an atom. The adsorption energy is over the bare film and half of a molecule of N2, at 0 K and with no zero-point energy, so a negative one binds. 1 fΩ m² is 10⁻¹⁵ Ω m², and one quantum is 77.5 µS.", "structure_found_by": "It's a flat cut through the crystal. It keeps r²SCAN's bulk lattice along its plane, in the shortest repeat. PBEsol relaxed all its atoms, both as cut and from a shaken start with no symmetry. The shaken one ended no lower, to within 7 meV, so r²SCAN then relaxed the other. Longer repeats and other packings weren't searched, so it needn't be the lowest form, and a real film might reconstruct or break up. One N atom in each repeat was then set on the upper face at 6 places in turn, and the whole film was shaken and relaxed in PBEsol. Those ended up to 0.41 eV apart, and r²SCAN relaxed the lowest, in any symmetry that it nearly had and that cost it no energy. Other coverages, other orders and starts beneath the face weren't tried. The cover has one atom in each repeat of the bare film, or 8.3 per nm². It's perfectly ordered, so it changes the bands but scatters nothing. Its atoms lie 3.5 Å apart, in rows that are 3.5 Å apart and run at 0° to [010] and 90° to [100]. r²SCAN's relaxation has 0.1 eV of smearing, and k-points that span 40 Å or more. With those it also tried a start with parallel moments and one with mixed signs. No moment of 0.1 μB stayed that lowers the cell by 3 meV, so the final runs start with no spin. The bare film, with which it's compared, is magnetic.", "tests": "Our sums gave free electrons' exact conductance within 1% in one, two and three dimensions, but they can miscount at a node or a small gap, usually upwards, unless the mesh there is very fine. Several metals' bulk conductances are within about 1% of those that a second code, our DFT code, gave by another method, and CoSi's and CuAl2's within 3%. A finer mesh moved most tested bulks' by at most about 1%. In seven films, of Cu, Ru, Mo, NiAl, MoP, CoSi and NbAs, a cutoff of 600 eV, 5 Å more vacuum, denser k-points or a finer mesh for the bands moved r²SCAN's conductance by at most 1.1%, its excess energy by 0.4% and its work function by 0.03 eV (0.7%). ", "lab_check": "The conductance hasn't been checked against measurements. The work functions missed our check, on 24 clean faces of ten elements, in films of 1.5 nm or more, against Derry, Kern and Worth's recommended values (as arXiv:1902.07811 quotes them). On average r²SCAN's were 0.28 eV (5.9%) off, PBEsol's 0.20 eV (4.2%) and RPBE's 0.41 eV (8.7%), mostly too low, where our mark was 5%. Their changes between faces were 38 to 43% off, against a mark of 35%, though about 89% had the right sign.", "doubts": ["Some of these results are doubtful; see the notes after them."], "results": {"r²SCAN": {"ballistic_conductance_along": {"[010]": {"in_quanta_of_2e2_over_h_per_nm_of_width": 7.12, "per_area_of_the_cross_section_per_fOhm_m2": 0.187, "the_bulk's_per_fOhm_m2": 0.0468, "over_the_bulk's": 4.0, "over_the_bare_film's": 1.11, "quanta_with_the_chemical_potential_shifted_by_eV": {"-0.2": 11.7, "-0.1": 10.4, "+0.1": 5.29, "+0.2": 4.74}, "conductivity_over_the_bulk's_if_all_states_had_one_lifetime": 3.26}, "[100]": {"in_quanta_of_2e2_over_h_per_nm_of_width": 8.15, "per_area_of_the_cross_section_per_fOhm_m2": 0.214, "the_bulk's_per_fOhm_m2": 0.0468, "over_the_bulk's": 4.58, "over_the_bare_film's": 1.3, "quanta_with_the_chemical_potential_shifted_by_eV": {"-0.2": 12.3, "-0.1": 11.5, "+0.1": 6.26, "+0.2": 6.48}, "conductivity_over_the_bulk's_if_all_states_had_one_lifetime": 3.94}}, "density_of_states_at_the_chemical_potential_per_eV_and_atom_of_the_conductor": 0.22, "the_bulk's_density_of_states": 0.0445, "mean_of_the_two_faces'_work_functions_eV": 5.98, "adsorption_energy_eV_per_atom": -0.65}, "PBEsol": {"lengths_scaled_by": 0.9915, "ballistic_conductance_along": {"[010]": {"in_quanta_of_2e2_over_h_per_nm_of_width": 7.63, "per_area_of_the_cross_section_per_fOhm_m2": 0.202, "the_bulk's_per_fOhm_m2": 0.0501, "over_the_bulk's": 4.04, "over_the_bare_film's": 0.858, "quanta_with_the_chemical_potential_shifted_by_eV": {"-0.2": 12.8, "-0.1": 10.9, "+0.1": 5.78, "+0.2": 5.27}, "conductivity_over_the_bulk's_if_all_states_had_one_lifetime": 3.41}, "[100]": {"in_quanta_of_2e2_over_h_per_nm_of_width": 8.87, "per_area_of_the_cross_section_per_fOhm_m2": 0.235, "the_bulk's_per_fOhm_m2": 0.0501, "over_the_bulk's": 4.7, "over_the_bare_film's": 0.985, "quanta_with_the_chemical_potential_shifted_by_eV": {"-0.2": 13.2, "-0.1": 12.2, "+0.1": 6.21, "+0.2": 6.43}, "conductivity_over_the_bulk's_if_all_states_had_one_lifetime": 3.88}}, "density_of_states_at_the_chemical_potential_per_eV_and_atom_of_the_conductor": 0.243, "the_bulk's_density_of_states": 0.0483, "mean_of_the_two_faces'_work_functions_eV": 5.86, "adsorption_energy_eV_per_atom": -0.85}, "RPBE": {"lengths_scaled_by": 1.0074, "ballistic_conductance_along": {"[010]": {"in_quanta_of_2e2_over_h_per_nm_of_width": 7.35, "per_area_of_the_cross_section_per_fOhm_m2": 0.192, "the_bulk's_per_fOhm_m2": 0.0495, "over_the_bulk's": 3.88, "over_the_bare_film's": 0.964, "quanta_with_the_chemical_potential_shifted_by_eV": {"-0.2": 12.4, "-0.1": 10.8, "+0.1": 5.47, "+0.2": 4.93}, "conductivity_over_the_bulk's_if_all_states_had_one_lifetime": 3.26}, "[100]": {"in_quanta_of_2e2_over_h_per_nm_of_width": 8.39, "per_area_of_the_cross_section_per_fOhm_m2": 0.219, "the_bulk's_per_fOhm_m2": 0.0495, "over_the_bulk's": 4.42, "over_the_bare_film's": 1.16, "quanta_with_the_chemical_potential_shifted_by_eV": {"-0.2": 12.6, "-0.1": 11.9, "+0.1": 6.1, "+0.2": 6.34}, "conductivity_over_the_bulk's_if_all_states_had_one_lifetime": 3.71}}, "density_of_states_at_the_chemical_potential_per_eV_and_atom_of_the_conductor": 0.254, "the_bulk's_density_of_states": 0.0529, "mean_of_the_two_faces'_work_functions_eV": 5.69, "adsorption_energy_eV_per_atom": -0.43}, "PBEsol+SOC": {"lengths_scaled_by": 0.9915, "ballistic_conductance_along": {"[010]": {"in_quanta_of_2e2_over_h_per_nm_of_width": 7.47, "per_area_of_the_cross_section_per_fOhm_m2": 0.198, "the_bulk's_per_fOhm_m2": 0.0419, "over_the_bulk's": 4.72, "quanta_with_the_chemical_potential_shifted_by_eV": {"-0.2": 12.7, "-0.1": 10.6, "+0.1": 5.58, "+0.2": 5.15}, "conductivity_over_the_bulk's_if_all_states_had_one_lifetime": 4.29}, "[100]": {"in_quanta_of_2e2_over_h_per_nm_of_width": 8.72, "per_area_of_the_cross_section_per_fOhm_m2": 0.231, "the_bulk's_per_fOhm_m2": 0.0419, "over_the_bulk's": 5.52, "quanta_with_the_chemical_potential_shifted_by_eV": {"-0.2": 13.1, "-0.1": 11.9, "+0.1": 6.11, "+0.2": 6.28}, "conductivity_over_the_bulk's_if_all_states_had_one_lifetime": 4.93}}, "density_of_states_at_the_chemical_potential_per_eV_and_atom_of_the_conductor": 0.244, "the_bulk's_density_of_states": 0.0473}}, "agreement_on_the_conductance_per_area": {"[010]": {"range_across_methods_as_percent_of_their_mean": 8, "it_is": "above the bulk's in every method"}, "[100]": {"range_across_methods_as_percent_of_their_mean": 9, "it_is": "above the bulk's in every method"}}, "inside_the_film": {"about": "In r²SCAN. The shares of the conductance along [010] weigh each state by its projections on the atoms' spheres, which favour d orbitals.", "layers": 20, "spacings_of_the_top_layers_in_the_bulk_and_here_A": [[0.968, 1.213], [1.978, 1.922], [0.968, 0.977]], "the_cover": {"atoms_per_nm2": 8.3, "height_over_the_conductor's_highest_atom_A": 0.97, "bonds_within_1.25_times_its_shortest_A": {"Nb": [1.99, 1.99]}, "percent_of_the_conductance": 5.4}, "percent_of_the_conductance_by_layer_from_the_top": [["Nb", 9.5], ["As", 4.1], ["Nb", 12.8], ["As", 1.4], ["Nb", 6.6], ["As", 1.2], ["Nb", 7.0], ["As", 0.7], ["Nb", 4.2], ["As", 0.7], ["Nb", 4.7], ["As", 0.7], ["Nb", 4.7], ["As", 1.3], ["Nb", 8.2], ["As", 1.0], ["Nb", 7.1], ["As", 1.6], ["Nb", 9.1], ["As", 8.1]], "surface_states": {"about": "States with over three quarters of their weight within 5 Å of the outermost atoms. We haven't tested which of them are topological.", "percent_of_the_conductance": 40, "percent_of_the_atoms_that_lie_there": 38}}, "structure_in_r²SCAN": {"repeat_A": [[3.4692, 0.0, 0.0], [0.0, 3.4692, 0.0]], "currents'_directions": {"[010]": [1.0, 0.0, 0.0], "[100]": [0.0, -1.0, 0.0]}, "atoms_A": [["As", 1.736, 0.002, 7.442], ["Nb", 0.001, 1.737, 8.437], ["As", 1.736, 1.737, 10.418], ["Nb", 0.001, 0.002, 11.407], ["As", 0.001, 1.737, 13.382], ["Nb", 1.736, 0.002, 14.357], ["As", 0.001, 0.002, 16.335], ["Nb", 1.736, 1.737, 17.306], ["As", 1.736, 0.002, 19.285], ["Nb", 0.001, 1.737, 20.255], ["As", 1.736, 1.737, 22.233], ["Nb", 0.001, 0.002, 23.202], ["As", 0.001, 1.737, 25.18], ["Nb", 1.736, 0.002, 26.149], ["As", 0.001, 0.002, 28.126], ["Nb", 1.736, 1.737, 29.096], ["As", 1.736, 0.002, 31.071], ["Nb", 0.001, 1.737, 32.048], ["As", 1.736, 1.737, 33.97], ["Nb", 0.001, 0.002, 35.183], ["N", 0.001, 1.737, 36.149]]}, "notes_on_the_results": {"doubts": ["Of the bare film. It has moments in r²SCAN, unlike the bulk in these runs. r²SCAN tends to overestimate a metal's moments, so they may be too large or spurious."]}, "run_times": ["r²SCAN relaxation of a bulk crystal, in VASP, 2 runs (4 atoms): 49 to 277 s each on 16 vCPUs (AMD EPYC).", "r²SCAN bands of a bulk crystal, in VASP (4 atoms): 8,225 s on 32 vCPUs (AMD EPYC).", "PBEsol relaxation of a bulk crystal, in VASP, 2 runs (4 atoms): 22 to 97 s each on 16 vCPUs (AMD EPYC, Intel Xeon).", "PBEsol bands of a bulk crystal, in VASP (4 atoms): 2,937 s on 32 vCPUs (AMD EPYC).", "RPBE relaxation of a bulk crystal, in VASP, 2 runs (4 atoms): 27 to 112 s each on 16 vCPUs (AMD EPYC, Intel Xeon).", "RPBE bands of a bulk crystal, in VASP (4 atoms): 5,113 s on 32 vCPUs (AMD EPYC).", "PBEsol bands with spin–orbit coupling of a bulk crystal, in VASP (4 atoms): 16,429 s on 32 vCPUs (AMD EPYC).", "PBEsol relaxation of a film, in VASP, 9 runs (20 to 21 atoms): 300 to 6,764 s each on 16 vCPUs (AMD EPYC, Intel Xeon).", "r²SCAN relaxation of a film, in VASP, 3 runs (20 to 21 atoms): 5,534 to 6,021 s each on 16 vCPUs (AMD EPYC).", "r²SCAN single point of a film, in VASP, 6 runs (20 to 21 atoms): 2,191 to 8,768 s each on 16 vCPUs (AMD EPYC, Intel Xeon).", "r²SCAN bands of a film, in VASP, 2 runs (20 to 21 atoms): 5,684 to 41,523 s each on 16 vCPUs (AMD EPYC, Intel Xeon).", "r²SCAN single point of a bulk crystal, in VASP (4 atoms): 92 s on 16 vCPUs (AMD EPYC).", "PBEsol bands of a film, in VASP, 2 runs (20 to 21 atoms): 2,876 to 5,555 s each on 16 vCPUs (AMD EPYC, Intel Xeon).", "PBEsol single point of a film, in VASP, 2 runs (20 atoms): 2,685 to 2,775 s each on 16 vCPUs (AMD EPYC).", "PBEsol single point of a bulk crystal, in VASP (4 atoms): 50 s on 16 vCPUs (AMD EPYC).", "RPBE bands of a film, in VASP, 2 runs (20 to 21 atoms): 5,030 to 10,005 s each on 16 vCPUs (AMD EPYC).", "RPBE single point of a film, in VASP, 2 runs (20 atoms): 2,323 to 2,326 s each on 16 vCPUs (AMD EPYC).", "RPBE single point of a bulk crystal, in VASP (4 atoms): 41 s on 16 vCPUs (AMD EPYC).", "PBEsol relaxation of a film, in VASP, which ended unfinished, 2 runs (21 atoms): 7,474 to 8,674 s each on 16 vCPUs (AMD EPYC).", "r²SCAN relaxation of a molecule, in VASP, 2 runs (2 atoms): 21 to 35 s each on 16 vCPUs (AMD EPYC).", "r²SCAN single point of a molecule, in VASP (2 atoms): 20 s on 16 vCPUs (AMD EPYC).", "PBEsol relaxation of a molecule, in VASP, 2 runs (2 atoms): 8 to 25 s each on 16 vCPUs (AMD EPYC, Intel Xeon).", "PBEsol single point of a molecule, in VASP (2 atoms): 11 s on 16 vCPUs (AMD EPYC).", "RPBE relaxation of a molecule, in VASP, 2 runs (2 atoms): 7 to 18 s each on 16 vCPUs (AMD EPYC, Intel Xeon).", "RPBE single point of a molecule, in VASP (2 atoms): 19 s on 16 vCPUs (AMD EPYC).", "PBEsol bands with spin–orbit coupling of a film, in VASP (21 atoms): 9,259 s on 16 vCPUs (AMD EPYC)."]}